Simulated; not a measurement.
{"formula": "FeI2Br", "space_group": "Imm2", "property": "orbital make-up of the electronic states", "method": {"name": "r²SCAN+U+rVV10 (U = 2.5 eV on Fe), with Löwdin's projections of the states", "program": "our DFT code", "known_error": "In our tests on eleven compounds of Cr to Ni, VASP's U, which acts on other orbitals than our DFT code's, gave the d states 1 to 9 points more of the valence edge, in one made the lowest empty state another band's, and moved the d states' centre up by up to 0.4 eV and the anion's p down by up to 0.6 in the five where those were compared, while another choice of orbitals often changes a share by 10 to 60% of itself."}, "notes": ["Our DFT code projects the states on free atoms' orbitals, made orthogonal by Löwdin's method, and our own script averages over energy, so counts and shares are approximate.", "A shell's centre is the mean energy of the middle 80% of its filled states, over all its element's atoms, and its marks are the means around their 10% and 90% points. Its count includes its share of the bonds, so a formally empty shell has one too.", "Energies are from the valence-band top, and states are counted down to −12 eV, or −17 for I 5p and Br 4p. A shell may have gaps between its marks, so its centre is a mean and needn't be a level. Weight in a distant band can pull a mark far out, and the centre too.", "The U lowers the filled states of the shell that it acts on and raises the empty ones, so these figures depend on its size.", "The shares of the highest filled and the lowest empty state are means over any states that are degenerate with them. Those within 0.3 eV can differ, since a flatter band nearby can outweigh that state.", "The rest of the states lies in shells that aren't named, such as most elements' outer s, or in no orbital, as between the atoms. Most metals' empty p shells aren't projected on, so their neighbours' counts and shares take in part of that weight.", "These states are calculated without spin–orbit coupling, which would split Br 4p and I 5p.", "The remaining notes are on the crystal's structure and ground state.", "A non-collinear magnetic order, of which none was calculated, may be lower.", "In our tests on five chlorides and bromides, the gap in r²SCAN with a U was up to 1.5 eV too narrow.", "r²SCAN+U+rVV10 can choose the wrong magnetic order, or give one to a crystal that really has none."], "values": {"filled_shells": {"Fe 3d": {"electrons_per_atom": 6.0, "centre_eV": -5.86, "lower_mark_eV": -6.6, "upper_mark_eV": -1.9}, "I 5p": {"electrons_per_atom": 5.3, "centre_eV": -1.99, "lower_mark_eV": -3.9, "upper_mark_eV": -0.6}, "Br 4p": {"electrons_per_atom": 5.5, "centre_eV": -1.92, "lower_mark_eV": -3.7, "upper_mark_eV": -0.7}}, "shares_within_0.3_eV_of_the_valence_band_top_percent": {"I 5p": 91, "Fe 3d": 6, "Br 4p": 3, "the rest": 1}, "shares_within_0.3_eV_of_the_conduction_band_bottom_percent": {"Fe 3d": 60, "I 5p": 33, "Br 4p": 4, "the rest": 3}, "shares_of_the_highest_filled_state_percent": {"I 5p": 94, "Fe 3d": 5}, "shares_of_the_lowest_empty_state_percent": {"Fe 3d": 84, "Br 4p": 9, "I 5p": 3, "the rest": 5}}, "structure": {"cell": {"a": 3.826, "b": 11.732, "c": 6.095}, "sites": [["Fe", "2a", 0, 0, 0], ["I", "4d", 0, 0.3416, 0.3919], ["Br", "2a", 0, 0, 0.3795]], "relaxed_in": "r²SCAN+U+rVV10 (U = 2.5 eV on Fe)", "starting_structure": "a calculated one from the Alexandria database"}, "ground_state": {"method": "r²SCAN+U+rVV10", "program": "our DFT code", "energy_above_hull_meV_per_atom": 137, "magnetic_order": "antiferromagnetic"}, "run_times": {"this_property": ["Our DFT code, r²SCAN+U+rVV10 single point with density of states (8 atoms, 120 k-points, 675-point k-mesh for the density of states, spin-polarised): 1.8 min on 16 vCPUs (Intel Xeon)."]}}